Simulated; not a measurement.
{"formula": "Hf3Zr3Pt4", "space_group": "Pm", "property": "relaxed structure and formation energy", "method": {"name": "r²SCAN", "program": "dft", "known_error": "On alloys and other crystals with few anions or none in our tests, it missed measured formation enthalpies by 0.05 eV per atom and volumes by 1.5% on average. Its competing phases and elements may have used any of our builds. Put on one zero, their energies agreed within 0.13 meV per atom in nine of ten, but about one magnetic run in fifty ended in another state."}, "notes": ["DFT took every step of the relaxation. No distortion of lower symmetry was looked for, except any that an order of spins or orbitals brings, so the crystal may be unstable against one.", "The values with spin–orbit coupling rest on a further run, with no atom moved. All the others leave it out.", "The hull is built from a list of measured and predicted phases of these elements, in the same method. Most of those were relaxed by a learned potential and then loosely by DFT, which in a few left the potential's cell as it was.", "In our tests the cohesive energies of 22 transition metals missed by 0.4 eV per atom on average, and a compound carries its elements' errors in proportion.", "The states at the Fermi level are averaged over about 0.1 eV.", "A label such as Hf1 counts that element's sites, in the structure's order.", "The formation energy is relative to hcp Hf, ω-Zr (lower in r²SCAN than its usual form) and fcc Pt.", "Our list of phases has no other structure of this formula, so none was compared."], "caution": "Some of these results are doubtful; see the notes after them.", "structure": {"cell": {"a": 6.584, "b": 4.192, "c": 7.242, "beta": 91.22}, "sites": [["Hf", "1a", 0, 0, 0], ["Hf", "1a", 0.494, 0, 0.5001], ["Hf", "1b", 0.6686, 0.5, 0.1696], ["Zr", "1b", 0.1656, 0.5, 0.3266], ["Zr", "1b", 0.3254, 0.5, 0.8269], ["Zr", "1b", 0.8239, 0.5, 0.6692], ["Pt", "1a", 0.1256, 0, 0.6418], ["Pt", "1a", 0.3743, 0, 0.1432], ["Pt", "1a", 0.6297, 0, 0.8574], ["Pt", "1a", 0.8589, 0, 0.3524]], "relaxed_in": "r²SCAN", "before_relaxation": {"source": "a calculated one from the Alexandria database", "space_group": "Pm", "cell": {"a": 6.638, "b": 4.194, "c": 7.258, "beta": 91.61}, "sites": [["Hf", "1a", 0, 0, 0], ["Hf", "1a", 0.4923, 0, 0.5008], ["Hf", "1b", 0.6676, 0.5, 0.1686], ["Zr", "1b", 0.1639, 0.5, 0.3274], ["Zr", "1b", 0.3235, 0.5, 0.8272], ["Zr", "1b", 0.8227, 0.5, 0.6682], ["Pt", "1a", 0.1249, 0, 0.6399], ["Pt", "1a", 0.374, 0, 0.1424], ["Pt", "1a", 0.6298, 0, 0.8592], ["Pt", "1a", 0.8551, 0, 0.3521]]}}, "values": {"formation_energy_eV_per_atom": -0.889, "energy_above_hull_meV_per_atom": 101, "cohesive_energy_eV_per_atom": 6.78, "band_gap_eV": 0.0, "states_at_fermi_level_per_eV_per_atom": 0.93, "unenhanced_sommerfeld_coefficient_mJ_per_K2_per_mol_of_atoms": 2.19, "density_g_per_cm3": 13.21, "volume_Å3_per_atom": 19.98, "magnetic_order": "none", "formation_energy_with_spin_orbit_eV_per_atom": -0.894, "band_gap_with_spin_orbit_eV": 0.0, "states_at_fermi_level_with_spin_orbit_per_eV_per_atom": 0.93, "dimensions_of_bonding": 3, "is_polar": true, "nearest_neighbours_Å": {"Hf–Pt": 2.63, "Zr–Pt": 2.8}, "neighbours": {"Hf1 and Hf2": "4 Pt at 2.63 to 2.74 Å, 6 Zr at 3.24 to 3.37 Å and 2 Hf at 3.28 to 3.40 Å [distorted cuboctahedron]", "Hf3": "6 Pt (2 at 2.77, 2 at 2.86 and 2 at 3.09 Å), 4 Hf (2 at 3.28 and 2 at 3.40 Å) and 5 Zr at 3.32 to 3.79 Å", "Zr1 and Zr3": "6 Pt at 2.82 to 3.12 Å, 6 Hf at 3.24 to 3.79 Å and 3 Zr at 3.38 to 3.79 Å", "Zr2": "6 Pt (2 at 2.80, 2 at 2.90 and 2 at 3.12 Å), 5 Hf (2 at 3.27, 1 at 3.32 and 2 at 3.37 Å) and 4 Zr at 3.47 to 3.79 Å", "Pt1": "2 Hf at 2.65 and 2.74 Å, 1 Pt at 2.71 Å and 6 Zr (2 at 2.80, 2 at 2.90 and 2 at 3.11 Å)", "Pt2": "4 Hf (1 at 2.65, 1 at 2.69 and 2 at 2.86 Å), 1 Pt at 2.69 Å and 4 Zr (2 at 2.85 and 2 at 3.12 Å)", "Pt3": "4 Hf (1 at 2.63, 1 at 2.72 and 2 at 3.09 Å), 1 Pt at 2.69 Å and 4 Zr (2 at 2.82 and 2 at 2.90 Å)", "Pt4": "4 Hf (1 at 2.65, 1 at 2.73 and 2 at 2.77 Å), 1 Pt at 2.71 Å and 4 Zr (2 at 2.92 and 2 at 3.12 Å)"}, "lowest_mixture_of_other_formulas": [{"formula": "HfZrPt", "space_group": "Pnma", "share_of_atoms": 0.6, "formation_energy_eV_per_atom": -0.842, "structure_is_by_analogy": true}, {"formula": "HfPt", "space_group": "Cmcm", "share_of_atoms": 0.2, "formation_energy_eV_per_atom": -1.221, "structure_is_from": "the Materials Project"}, {"formula": "ZrPt", "space_group": "Cmcm", "share_of_atoms": 0.2, "formation_energy_eV_per_atom": -1.207, "structure_is_from": "the Materials Project"}], "energy_above_that_mixture_meV_per_atom": 101, "lower_form_from_a_second_start": {"space_group": "Pm", "cell": {"a": 7.424, "b": 3.425, "c": 7.732, "beta": 90.31}, "sites": [["Hf", "1a", 0, 0, 0], ["Hf", "1a", 0.4936, 0, 0.4991], ["Hf", "1b", 0.6687, 0.5, 0.173], ["Zr", "1b", 0.1548, 0.5, 0.3266], ["Zr", "1b", 0.3384, 0.5, 0.8296], ["Zr", "1b", 0.8262, 0.5, 0.6729], ["Pt", "1a", 0.134, 0, 0.6293], ["Pt", "1a", 0.3637, 0, 0.1327], ["Pt", "1a", 0.6389, 0, 0.8836], ["Pt", "1a", 0.8562, 0, 0.3798]]}}, "notes_on_the_results": {"notes": ["Started from a learned potential's guess instead, DFT relaxes the crystal into another form, with space group Pm and 19.66 Å³ per atom, which is 32 meV per atom lower, and which the energy above the hull doesn't count.", "Neighbours in that form: Hf1 and Hf2 have 4 Pt at 2.82 to 3.16 Å, 6 Zr at 3.26 to 3.32 Å and 4 Hf at 3.29 to 3.42 Å. Hf3 has 6 Pt (2 at 2.72, 2 at 2.83 and 2 at 2.85 Å), 6 Hf (2 at 3.29, 2 at 3.32 and 2 at 3.42 Å) and 1 Zr at 3.60 Å. Zr1 and Zr3 have 6 Pt at 2.75 to 2.90 Å, 4 Hf at 3.26 to 3.32 Å and 2 Zr at 3.42 Å. Zr2 has 6 Pt (2 at 2.76, 2 at 2.84 and 2 at 2.91 Å), 5 Hf (2 at 3.29, 2 at 3.32 and 1 at 3.60 Å) and 2 Zr at 3.42 Å. Pt1 has 6 Zr (2 at 2.76, 2 at 2.88 and 2 at 2.90 Å), 1 Pt at 2.82 Å and 2 Hf at 2.86 and 3.04 Å. Pt2 has 4 Zr (2 at 2.76 and 2 at 2.91 Å), 1 Pt at 2.81 Å and 4 Hf (2 at 2.85, 1 at 2.88 and 1 at 2.99 Å). Pt3 has 4 Zr (2 at 2.75 and 2 at 2.84 Å), 1 Pt at 2.81 Å and 4 Hf (1 at 2.82, 2 at 2.83 and 1 at 3.16 Å). Pt4 has 4 Hf (2 at 2.72, 1 at 2.85 and 1 at 3.13 Å), 1 Pt at 2.82 Å and 4 Zr (2 at 2.83 and 2 at 2.85 Å).", "The other values and the later notes are of the crystal, and not of that form.", "No lower state came from starting with parallel or opposed spins."]}, "run_times": {"relaxation_and_ground_state": ["The learned potential PET-MAD, first guess at the structure, which DFT may not use (10 atoms): 7 s on 4 vCPUs (AMD EPYC).", "r²SCAN single point, 6 runs (10 atoms): from 34 s (180 k-points, light settings) to 2.0 min (60 k-points, spin-polarised) on 4 vCPUs (Intel Xeon), summing to 6.2 min.", "r²SCAN single point, 36 runs: from 13 s (10 atoms, 160 k-points, spin-polarised, light settings) to 66 s (20 atoms, 90 k-points, spin-polarised, light settings) on 16 vCPUs (Intel Xeon), summing to 15 min.", "r²SCAN relaxation, 4 runs (10 atoms): from 9 s (72 k-points, 4 steps) to 37 s (192 k-points, 9 steps) on 16 vCPUs, summing to 91 s.", "r²SCAN single point with band energies (10 atoms, 216 k-points, bands at 310 k-points): 29 s on 16 vCPUs (AMD EPYC).", "r²SCAN single point with density of states (10 atoms, 96 k-points, 768-point k-mesh for the density of states): 26 s on 16 vCPUs (Intel Xeon).", "r²SCAN+SOC single point with density of states (10 atoms, 96 k-points, 768-point k-mesh for the density of states): 72 s on 16 vCPUs (Intel Xeon).", "Together these used 5.5 vCPU-hours."]}}